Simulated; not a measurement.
{"title": "On bare NiO(100), NbF₅ converts the oxide: one Ni atom leaves with F ligands, and the rest of the reagent stays", "sort": "conversion", "process": "A model of a step in thermal atomic layer etching. Materials and reagents are varied systematically, so this pair needn't be a known or workable etch.", "surface": "bare NiO(100). The reacting atom is one of the top Ni atoms, chosen for its low coordination. It starts with 5 O as neighbours.", "notation": "Each energy is that of its equation's right side less the left, so it's negative where energy is released. What isn't in square brackets is a gas.", "series": [{"series": "On oxides, NbF₅ converts the oxide: a metal atom leaves with F ligands, and the rest of the reagent stays", "what_changes": "the surface", "here": "bare NiO(100)"}, {"series": "On the (100) face of a rock-salt oxide, NbF₅ converts the oxide: a metal atom leaves with F ligands, and the rest of the reagent stays", "what_changes": "the compound", "here": "NiO"}, {"series": "On bare NiO(100), a reagent converts the oxide: one Ni atom leaves with F ligands, and the rest of the reagent stays", "what_changes": "the reagent", "here": "NbF₅"}], "method": {"slab": "The slab was cut from the crystal, at r²SCAN+rVV10's lattice, as a stoichiometric and nonpolar one whose ending the learned potential PET-MAD chose. Both its sides were relaxed in r²SCAN+rVV10 before its lowest atoms were held. Its ions start in high spin, in an antiferromagnetic order. The searches for lower electronic states keep that order, and no Hubbard U is used. For this record DFT relaxed all but the 64 held atoms of the slab's 160 (Ni₈₀O₈₀), in a periodic cell of 11.75 by 12.08 Å at 76° (1.38 nm²) that is 27.5 Å high.", "dft": "Plane-wave PAW DFT in our DFT code, with a cutoff of 570 eV (around which the plane waves fade out), the Γ point alone, Gaussian smearing of 0.02 eV and a dipole correction. Each gas is one molecule in a box, at the same cutoff. Structures were converged on r²SCAN+rVV10's own forces, to 0.03 eV/Å unless a doubt says otherwise, by our optimiser, in which a learned potential only chooses the next point. Each energy is then a single point with a search for lower electronic states, magnetic ones included. The values in HSE06-D3(BJ), rev-vdW-DF2, RPBE and ωB97M-V are such single points on r²SCAN+rVV10's structures, and not those methods' own minima or saddles. RPBE has no dispersion term, so can put a state that dispersion binds, as it does a large adsorbed molecule, far too high.", "search": "Each changed surface was searched with the potential PET-MAD-S 1.6, learned from r²SCAN without spin, with D3(BJ) added, in 528 relaxations from random starts, short hot dynamics, ligands placed anew and hops of anions. That potential was shown Mg in place of Ni. The lowest forms were then annealed and ranked again by a second learned potential, for further starts. Only forms in which every ligand is whole and bonded to some metal atom or the new centre, and no other metal atom has moved by over 1.6 Å, were counted. Those counts include a deeper search, from new starts and with more moves of anions, for the surface with 1 Nb in place of its Ni atom, and 3 F adsorbed. Molecules' shapes and spins were searched with the learned potential OrbMol-v2. DFT relaxed the lowest one or few of each, and its own lowest is given. A lower form may exist."}, "known_errors": ["This sort of step hasn't been checked against measurements on surfaces.", "A search with twice the effort and another seed led DFT to a form of one of the changed surfaces over 0.1 eV lower in 11 of 46 repeated cases (by up to 1.33 eV). Those repeats were made without any deeper search. On halides, slabs with 1.5 to 2.1 times the atoms changed 12 cases' energies by 0.076 eV on average (2.1% of their mean size), and by at most 0.22. VASP, on the same structures and where it found the same total moments, changed 26 cases' energies by 0.035 eV on average (1.3% of their mean size), and by at most 0.18. A finer k-mesh changed 24 cases' energies by 0.007 eV on average (0.2% of their mean size), and by at most 0.08.", "With two or more ligands on the atom, one search alone can miss a far lower form. ", "Molecules and crystals passed our check of the changes between like cases, against measured or tabulated enthalpies, which include the vibrations that these energies lack. r²SCAN+rVV10's mean errors, with their shares of the enthalpies' mean size, were 0.17 eV (5%) for 19 sublimations of halides, 0.10 eV (9%) for 13 gaseous dimers and adducts, 0.31 eV (33%) for 9 gas reactions that each exchange two to four F for Cl (half of it from InF₃ alone) and 0.33 eV (35%) for 4 reactions that form gaseous acetylacetonates. In the first two groups its values mostly lie above the enthalpies. On r²SCAN+rVV10's structures the four shares were 4, 8, 50 and 52% in HSE06-D3(BJ); 11, 10, 39 and 46% in rev-vdW-DF2; 43, 42, 41 and 53% in RPBE; 4, 5, 35 and 24% in ωB97M-V.", "Energies are electronic ones, extrapolated to no smearing, with no zero-point, thermal or entropy terms and no spin–orbit coupling. They hold for this slab and coverage, and the slab's size wasn't varied for this case.", "These are differences between minima. No barrier was calculated, nor any decomposition of the ligands, and each gas is the one written molecule, though some would condense or form larger ones.", "A conversion counts from the free reagent and the bare surface, so it includes the binding of all that stays. The merely adsorbed reagent may lie far lower, so a negative value doesn't show that the oxide is etched."], "values": [{"quantity": "energy of the conversion", "definition": "[the starting surface] + NbF₅ → [the surface with 1 Nb in place of its Ni atom, and 3 F adsorbed] + NiF₂", "eV": {"r²SCAN+rVV10": 1.07, "HSE06-D3(BJ)": 0.95, "rev-vdW-DF2": 0.97, "RPBE": 1.44, "ωB97M-V": 0.96}, "agreement": "The 4 methods with dispersion agree on the sign, and span 0.12 eV, or 11% of r²SCAN+rVV10's value. RPBE, without dispersion, has the same sign as r²SCAN+rVV10."}], "notes": ["HSE06-D3(BJ)'s values are less sure, since the program warned of the starting surface and the surface with 1 Nb in place of its Ni atom, and 3 F adsorbed (dispersion reference change).", "D3's coefficients for Ni switch near these structures, by a step of about 0.07 eV for each such atom, so HSE06-D3(BJ)'s values, and any that build on them, are less sure."], "states": {"about": "All of these are r²SCAN+rVV10's, unless a key names another method. An atom's number is its place in the cell, and a bonded neighbour is any atom within about 1.3 times the sum of the covalent radii. Atoms' moments are Hirshfeld's. A slab's gap and edges are those of the whole thin slab at its k-points, surface states and underside included, so they aren't the material's own. Where a molecule has no bound empty level, its LUMO is a state of its box. The dipole is the whole cell's, and is positive where its positive end is on top. Numbers differ from state to state. Positions are those of the reacting atom, its ligands and their bonded neighbours, or of the atoms around a vacancy, with the vacuum along +z.", "each": [{"state": "the starting surface", "formula": "Ni₈₀O₈₀", "bonded_neighbours_Å": {"Ni76": "O123 2.05, O131 2.07, O142 2.07, O139 2.08, O138 2.08"}, "bonds_that_tie_it_to_the_surface_Å": {"Ni76": [2.05, 2.07, 2.07, 2.08, 2.08]}, "bader_charges_e": {"Ni76": 1.24}, "moments_muB": {"cell": 0.0, "Ni76": -1.6, "sizes on the other Ni": "1.55 to 1.60"}, "gap_eV": {"r²SCAN+rVV10": 1.92, "HSE06-D3(BJ)": 3.71}, "band_edges_from_the_vacuum_eV": {"r²SCAN+rVV10": {"highest_filled": -4.81, "lowest_empty": -2.89}, "HSE06-D3(BJ)": {"highest_filled": -5.58, "lowest_empty": -1.87}}, "dipole_e_Å": 0.0, "positions_Å": "Ni76 4.41 7.27 14.25; O123 4.41 7.30 12.20; O131 2.94 5.81 14.26; O138 2.94 8.74 14.26; O139 5.88 8.74 14.26; O142 5.88 5.81 14.26"}, {"state": "NbF₅", "formula": "NbF₅", "bonded_neighbours_Å": {"Nb1": "F4 1.84, F6 1.84, F5 1.84, F3 1.87, F2 1.87"}, "bader_charges_e": {"Nb1": 3.08, "F6": -0.6}}, {"state": "the surface with 1 Nb in place of its Ni atom, and 3 F adsorbed", "formula": "NbNi₇₉O₈₀F₃", "other_starts_relaxed_by_dft_lie_higher_by_eV": [0.01, 0.29, 0.5, 0.64], "bonded_neighbours_Å": {"Nb160": "F163 1.87, F162 2.08, F161 2.08, O138 2.07, O141 2.07, O137 2.07, O130 2.21"}, "bonds_that_tie_it_to_the_surface_Å": {"Nb160": [2.07, 2.07, 2.07, 2.21]}, "ligands'_bonds_to_metal_atoms_Å": ["F: F161–Ni77 2.07, F161–Nb160 2.08", "F: F162–Ni71 2.07, F162–Nb160 2.08", "F: F163–Nb160 1.87"], "bader_charges_e": {"Nb160": 2.93, "F161": -0.71, "F162": -0.71, "F163": -0.63, "sum over the ligands": -2.05}, "moments_muB": {"cell": 2.0, "Nb160": 0.03, "sizes on the other Ni": "1.55 to 1.62"}, "gap_eV": {"r²SCAN+rVV10": 1.87, "HSE06-D3(BJ)": 3.67}, "band_edges_from_the_vacuum_eV": {"r²SCAN+rVV10": {"highest_filled": -5.74, "lowest_empty": -3.87}, "HSE06-D3(BJ)": {"highest_filled": -6.59, "lowest_empty": -2.92}}, "dipole_e_Å": -0.7, "positions_Å": "Ni71 4.41 10.22 14.33; Ni77 7.35 7.28 14.33; O130 3.06 5.94 14.28; O137 3.02 8.58 14.23; O138 5.84 8.72 14.11; O141 5.71 5.90 14.23; Nb160 4.53 7.41 15.03; F161 6.30 7.33 16.12; F162 4.46 9.17 16.12; F163 3.86 6.73 16.64"}, {"state": "NiF₂", "formula": "NiF₂", "bonded_neighbours_Å": {"Ni1": "F3 1.70, F2 1.70"}, "bader_charges_e": {"Ni1": 1.26, "F2": -0.63, "F3": -0.63}, "moments_muB": {"molecule": 2.0, "Ni1": 1.64, "F2": 0.18, "F3": 0.18}, "homo_lumo_gap_eV": {"r²SCAN+rVV10": 2.19, "HSE06-D3(BJ)": 4.75}, "positions_Å": "Ni1 8.01 8.00 8.00; F2 9.34 8.30 9.00; F3 6.67 7.70 7.00"}]}, "run_times": ["r²SCAN+rVV10 relaxation in our DFT code, with the learned potential PET-MAD choosing the steps, 6 runs (160 to 163 atoms): 346 to 841 s each on 16 vCPUs (AMD EPYC, Intel Xeon).", "r²SCAN+rVV10 single point in our DFT code, with a search for lower electronic states, 6 runs (160 to 163 atoms): 182 to 459 s each on 16 vCPUs (AMD EPYC, Intel Xeon).", "search for low forms with the learned potential PET-MAD and D3(BJ), 4 runs (161 to 163 atoms): 1,898 to 3,890 s each on 16 vCPUs (AMD EPYC, Intel Xeon).", "search for low forms with the learned potential PET-MAD and D3(BJ) (160 atoms): 2,071 s on 32 vCPUs (AMD EPYC).", "rev-vdW-DF2 single point in our DFT code, with a search for lower electronic states, 2 runs (160 to 163 atoms): 80 to 156 s each on 16 vCPUs (AMD EPYC).", "RPBE single point in our DFT code, with a search for lower electronic states, 2 runs (160 to 163 atoms): 66 to 203 s each on 16 vCPUs (AMD EPYC).", "HSE06-D3(BJ) single point in our DFT code, with a search for lower electronic states, 2 runs (160 to 163 atoms): 27 to 31 s each on one H200.", "ωB97M-V single point in our DFT code, with a search for lower electronic states, 2 runs (160 to 163 atoms): 80 to 85 s each on one H200.", "search for a molecule's low forms with the learned potential OrbMol-v2, 2 runs (3 to 6 atoms): 16 to 18 s each on 8 vCPUs (AMD EPYC).", "r²SCAN+rVV10 relaxation of a molecule in our DFT code, with the learned potential OrbMol-v2 choosing the steps, 2 runs (3 to 6 atoms): 16 to 111 s each on 16 vCPUs (AMD EPYC).", "r²SCAN+rVV10 single point of a molecule in our DFT code, with a search for lower electronic states, 2 runs (3 to 6 atoms): 39 to 92 s each on 8 vCPUs (AMD EPYC).", "rev-vdW-DF2 single point of a molecule in our DFT code, with a search for lower electronic states, 2 runs (3 to 6 atoms): 20 to 30 s each on 8 vCPUs (AMD EPYC).", "RPBE single point of a molecule in our DFT code, with a search for lower electronic states, 2 runs (3 to 6 atoms): 11 to 20 s each on 8 vCPUs (AMD EPYC).", "HSE06-D3(BJ) single point of a molecule in our DFT code, with a search for lower electronic states, 2 runs (3 to 6 atoms): 12 to 16 s each on one H200.", "ωB97M-V single point of a molecule in our DFT code, with a search for lower electronic states, 2 runs (3 to 6 atoms): 12 to 18 s each on one H200.", "anneals by molecular dynamics, and relaxations with a learned potential, and not DFT (163 atoms): 149 s on one shared H100."]}